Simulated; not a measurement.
{"formula": "LaInO3", "space_group": "P6_3cm", "property": "infrared spectrum", "method": {"name": "r²SCAN, from the harmonic vibrations at Γ and the Born charges", "program": "dft", "known_error": "In our tests of r²SCAN on 200 measured infrared and Raman lines of 41 crystals, half of the frequencies were within 1.6% and nine in ten within 7%, soft ones worst, but no intensity was compared with a measurement."}, "notes": ["By symmetry, the optical modes are 15E2, seen in Raman spectra alone; 9A1 + 14E1, seen in both Raman and infrared spectra; and 5A2 + 5B1 + 10B2, seen in neither.", "Only a few kinds of bond are examined in naming a mode's motion, so it may also stretch others.", "The lines are at their harmonic, transverse frequencies. Stability away from Γ wasn't calculated. Intensities are areas, averaged over directions and for a mole of the formula as it's written. A relative one has the largest as 100, and is null where symmetry forbids the line. Brackets give the direction of the field that is absorbed. Only the main shares of the kinetic energy are given.", "The remaining notes are on the crystal's structure and ground state.", "The gap in r²SCAN is typically 20 to 30% too narrow, by our tests."], "values": {"infrared_active_lines": 23, "strongest_line_cm-1": 277, "its_intensity_km_per_mol": 2151, "total_intensity_km_per_mol": 3732, "highest_polar_longitudinal_frequency_cm-1": 633, "lines": [{"frequency_cm-1": 65, "symmetry": "B1", "relative_intensity": null, "raman_active": false, "kinetic_energy": "La 86%"}, {"frequency_cm-1": 69, "symmetry": "E2", "relative_intensity": null, "raman_active": true, "kinetic_energy": "La 82%"}, {"frequency_cm-1": 69, "symmetry": "A2", "relative_intensity": null, "raman_active": false, "kinetic_energy": "La 82%"}, {"frequency_cm-1": 77, "symmetry": "E2", "relative_intensity": null, "raman_active": true, "kinetic_energy": "In 85%"}, {"frequency_cm-1": 79, "symmetry": "B2", "relative_intensity": null, "raman_active": false, "kinetic_energy": "La 80%, In 16%"}, {"frequency_cm-1": 93, "symmetry": "A1 (∥ c)", "relative_intensity": 0, "raman_active": true, "kinetic_energy": "La 90%"}, {"frequency_cm-1": 98, "symmetry": "E1 (⊥ c)", "relative_intensity": 0, "raman_active": true, "kinetic_energy": "In 53%, La 42%"}, {"frequency_cm-1": 134, "symmetry": "E2", "relative_intensity": null, "raman_active": true, "kinetic_energy": "In 90%"}, {"frequency_cm-1": 135, "symmetry": "E1 (⊥ c)", "relative_intensity": 0, "raman_active": true, "kinetic_energy": "In 91%"}, {"frequency_cm-1": 143, "symmetry": "B2", "relative_intensity": null, "raman_active": false, "kinetic_energy": "La 69%, In 20%"}, {"frequency_cm-1": 145, "symmetry": "E2", "relative_intensity": null, "raman_active": true, "kinetic_energy": "In 50%, La 44%"}, {"frequency_cm-1": 145, "symmetry": "E1 (⊥ c)", "relative_intensity": 0, "raman_active": true, "kinetic_energy": "In 50%, La 43%"}, {"frequency_cm-1": 148, "symmetry": "B2", "relative_intensity": null, "raman_active": false, "kinetic_energy": "In 60%, La 25%, O 15%"}, {"frequency_cm-1": 165, "symmetry": "A1 (∥ c)", "relative_intensity": 9, "raman_active": true, "kinetic_energy": "In 36%, La 36%, O 28%"}, {"frequency_cm-1": 178, "symmetry": "E1 (⊥ c)", "relative_intensity": 0, "raman_active": true, "kinetic_energy": "La 92%"}, {"frequency_cm-1": 179, "symmetry": "E2", "relative_intensity": null, "raman_active": true, "kinetic_energy": "La 91%"}, {"frequency_cm-1": 181, "symmetry": "B1", "relative_intensity": null, "raman_active": false, "kinetic_energy": "In 88%"}, {"frequency_cm-1": 183, "symmetry": "A1 (∥ c)", "relative_intensity": 2, "raman_active": true, "kinetic_energy": "In 76%"}, {"frequency_cm-1": 187, "symmetry": "A2", "relative_intensity": null, "raman_active": false, "kinetic_energy": "In 79%, La 16%"}, {"frequency_cm-1": 189, "symmetry": "B2", "relative_intensity": null, "raman_active": false, "kinetic_energy": "In 76%, La 17%"}, {"frequency_cm-1": 196, "symmetry": "B1", "relative_intensity": null, "raman_active": false, "kinetic_energy": "O 76%"}, {"frequency_cm-1": 208, "symmetry": "E2", "relative_intensity": null, "raman_active": true, "kinetic_energy": "La 56%, In 39%"}, {"frequency_cm-1": 209, "symmetry": "E1 (⊥ c)", "relative_intensity": 0, "raman_active": true, "kinetic_energy": "La 56%, In 38%"}, {"frequency_cm-1": 215, "symmetry": "A1 (∥ c)", "relative_intensity": 1, "raman_active": true, "kinetic_energy": "O 85%"}, {"frequency_cm-1": 228, "symmetry": "A2", "relative_intensity": null, "raman_active": false, "kinetic_energy": "O 98%"}, {"frequency_cm-1": 249, "symmetry": "B2", "relative_intensity": null, "raman_active": false, "kinetic_energy": "O 95%"}, {"frequency_cm-1": 277, "symmetry": "E1 (⊥ c)", "relative_intensity": 100, "raman_active": true, "kinetic_energy": "O 85%"}, {"frequency_cm-1": 282, "symmetry": "E2", "relative_intensity": null, "raman_active": true, "kinetic_energy": "O 89%"}, {"frequency_cm-1": 287, "symmetry": "E1 (⊥ c)", "relative_intensity": 0, "raman_active": true, "kinetic_energy": "O 95%"}, {"frequency_cm-1": 289, "symmetry": "E2", "relative_intensity": null, "raman_active": true, "kinetic_energy": "O 96%"}, {"frequency_cm-1": 300, "symmetry": "A2", "relative_intensity": null, "raman_active": false, "kinetic_energy": "O 93%"}, {"frequency_cm-1": 301, "symmetry": "B2", "relative_intensity": null, "raman_active": false, "kinetic_energy": "O 93%"}, {"frequency_cm-1": 307, "symmetry": "A1 (∥ c)", "relative_intensity": 13, "raman_active": true, "kinetic_energy": "O 61%, In 33%"}, {"frequency_cm-1": 322, "symmetry": "E2", "relative_intensity": null, "raman_active": true, "kinetic_energy": "O 97%"}, {"frequency_cm-1": 330, "symmetry": "E1 (⊥ c)", "relative_intensity": 0, "raman_active": true, "kinetic_energy": "O 99%"}, {"frequency_cm-1": 330, "symmetry": "B1", "relative_intensity": null, "raman_active": false, "kinetic_energy": "O 100%"}, {"frequency_cm-1": 332, "symmetry": "E2", "relative_intensity": null, "raman_active": true, "kinetic_energy": "O 98%"}, {"frequency_cm-1": 334, "symmetry": "E1 (⊥ c)", "relative_intensity": 2, "raman_active": true, "kinetic_energy": "O 99%"}, {"frequency_cm-1": 339, "symmetry": "E2", "relative_intensity": null, "raman_active": true, "kinetic_energy": "O 98%", "motion": "stretches In–O"}, {"frequency_cm-1": 344, "symmetry": "E1 (⊥ c)", "relative_intensity": 0, "raman_active": true, "kinetic_energy": "O 98%", "motion": "stretches In–O"}, {"frequency_cm-1": 344, "symmetry": "A1 (∥ c)", "relative_intensity": 1, "raman_active": true, "kinetic_energy": "O 98%"}, {"frequency_cm-1": 364, "symmetry": "B2", "relative_intensity": null, "raman_active": false, "kinetic_energy": "O 92%"}, {"frequency_cm-1": 393, "symmetry": "E1 (⊥ c)", "relative_intensity": 12, "raman_active": true, "kinetic_energy": "O 94%", "motion": "stretches In–O"}, {"frequency_cm-1": 398, "symmetry": "E2", "relative_intensity": null, "raman_active": true, "kinetic_energy": "O 95%", "motion": "stretches In–O"}, {"frequency_cm-1": 431, "symmetry": "E1 (⊥ c)", "relative_intensity": 0, "raman_active": true, "kinetic_energy": "O 99%", "motion": "stretches In–O"}, {"frequency_cm-1": 432, "symmetry": "E2", "relative_intensity": null, "raman_active": true, "kinetic_energy": "O 99%", "motion": "stretches In–O"}, {"frequency_cm-1": 446, "symmetry": "A1 (∥ c)", "relative_intensity": 5, "raman_active": true, "kinetic_energy": "O 97%"}, {"frequency_cm-1": 463, "symmetry": "B1", "relative_intensity": null, "raman_active": false, "kinetic_energy": "O 99%"}, {"frequency_cm-1": 464, "symmetry": "B2", "relative_intensity": null, "raman_active": false, "kinetic_energy": "O 100%"}, {"frequency_cm-1": 465, "symmetry": "A2", "relative_intensity": null, "raman_active": false, "kinetic_energy": "O 100%"}, {"frequency_cm-1": 521, "symmetry": "A1 (∥ c)", "relative_intensity": 25, "raman_active": true, "kinetic_energy": "O 93%", "motion": "stretches In–O"}, {"frequency_cm-1": 521, "symmetry": "E1 (⊥ c)", "relative_intensity": 0, "raman_active": true, "kinetic_energy": "O 89%", "motion": "stretches In–O"}, {"frequency_cm-1": 521, "symmetry": "E2", "relative_intensity": null, "raman_active": true, "kinetic_energy": "O 89%", "motion": "stretches In–O"}, {"frequency_cm-1": 546, "symmetry": "E2", "relative_intensity": null, "raman_active": true, "kinetic_energy": "O 100%", "motion": "stretches In–O"}, {"frequency_cm-1": 546, "symmetry": "E1 (⊥ c)", "relative_intensity": 0, "raman_active": true, "kinetic_energy": "O 100%", "motion": "stretches In–O"}, {"frequency_cm-1": 584, "symmetry": "A1 (∥ c)", "relative_intensity": 0, "raman_active": true, "kinetic_energy": "O 100%", "motion": "stretches In–O"}, {"frequency_cm-1": 594, "symmetry": "B2", "relative_intensity": null, "raman_active": false, "kinetic_energy": "O 96%", "motion": "stretches In–O"}, {"frequency_cm-1": 628, "symmetry": "B2", "relative_intensity": null, "raman_active": false, "kinetic_energy": "O 88%", "motion": "stretches In–O"}]}, "structure": {"cell": {"a": 6.61, "c": 12.437}, "sites": [["La", "2a", 0, 0, 0], ["La", "4b", "1/3", "2/3", 0.0302], ["In", "6c", 0.3337, 0, 0.2682], ["O", "2a", 0, 0, 0.2886], ["O", "4b", "1/3", "2/3", 0.2524], ["O", "6c", 0.3136, 0, 0.1012], ["O", "6c", 0.3531, 0, 0.4347]], "relaxed_in": "r²SCAN", "starting_structure": "a calculated one from the Alexandria database"}, "ground_state": {"method": "r²SCAN", "program": "dft", "energy_above_hull_meV_per_atom": 25, "magnetic_order": "none"}, "notes_on_the_results": {"notes": ["The Born charges, as means over directions and each element's atoms, are 4.03 for La, 3.12 for In and −2.39 for O.", "The remaining notes are on the crystal's structure and ground state.", "The crystal lies 25 meV per atom above another structure of this formula, a measured one (COD 2013696) in space group Pnma."]}, "run_times": {"this_property": ["r²SCAN DFPT Γ-point phonons, permittivity and Born charges with their ground state (30 atoms, 48 k-points, further k-points of its own for the field's response): 2.9 min on 16 vCPUs (AMD EPYC)."]}}